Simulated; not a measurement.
{"formula": "Tl3VCl7", "space_group": "Cm", "property": "magnetic ordering temperature, exchange couplings and magnons", "method": {"name": "r²SCAN+U+rVV10 (U = 1 eV on V) fit to collinear orders' energies, with a classical Monte Carlo", "program": "The DFT code and UppASD 6.0.2", "known_error": "On oxides and fluorides with a U it was mostly too low, and came within a quarter of the measured ordering temperature for 7 of 9 in our first test but only 1 of 11 in a second, where it gave 0.1 to 2 times the measured one, and it was far too high for a ferromagnetic iodide."}, "notes": ["These values belong to the calculated collinear order, which may well not be the real one, and another order would have others.", "The couplings are from the energies of collinear orders, with the relaxed crystal held. 10 runs were made, in cells of up to 22 atoms. The k-meshes have 30 to 36 points.", "The Curie–Weiss temperature is much rougher than an ordering temperature, and can have the wrong sign where couplings compete.", "With the same couplings, quantum spins S would have mean-field and Curie–Weiss temperatures (S + 1)/S times as large as these classical ones.", "With a U the couplings and magnons may still be too strong. Classical spins order too low, which can hide that in the temperature.", "The values leave out spin–orbit coupling.", "The remaining notes are on the crystal's structure and ground state.", "In our tests on five chlorides and bromides, the gap in r²SCAN with a U was up to 1.5 eV too narrow.", "r²SCAN+U+rVV10 can choose the wrong magnetic order, or give one to a crystal that really has none.", "A U can give moments to a compound with one d electron that really has none, as it does the metal SrVO₃, and VO₂, whose ions really pair."], "caution": "Some of these results are doubtful; see the notes after them.", "structure": {"cell": {"a": 9.411, "b": 9.798, "c": 7.163, "beta": 112.07}, "sites": [["Tl", "2a", 0, 0, 0], ["Tl", "4b", 0.0323, 0.2546, 0.4339], ["V", "2a", 0.5214, 0, -0.0753], ["Cl", "2a", 0.381, 0, 0.1234], ["Cl", "2a", 0.6612, 0, 0.7149], ["Cl", "2a", 0.9927, 0, 0.6093], ["Cl", "4b", 0.1877, 0.3306, 0.1173], ["Cl", "4b", 0.3682, 0.1728, 0.7252]], "relaxed_in": "r²SCAN+U+rVV10 (U = 1 eV on V)", "starting_structure": "a calculated one from the Alexandria database"}, "values": {"curie_temperature_K": null}, "ground_state": {"method": "r²SCAN+U+rVV10", "program": "dft", "energy_above_hull_meV_per_atom": 83, "magnetic_order": "ferromagnetic"}, "notes_on_the_results": {"notes": ["The fit is too poor for any of the figures below to be given as a value. Such a misfit comes from couplings of more than two spins, from orbitals that are filled differently in different orders, or from longer couplings than could be fitted.", "They are fitted to E = −Σ J e·e over pairs of unit vectors, so a positive J favours parallel spins. There are 3 couplings, out to 8.5 Å, which take in those of longer bonds. Of the couplings, 1 is too small to tell from none, and taken as none. The fit misses the energies by 0.16 meV per spin, where those energies span 2.2 meV per spin. The spins are V 1.0 μB, by the orders' net moments.", "The chief couplings in meV, each with the first atom's number of such neighbours: V–V +0.43 (4 at 6.79 Å), −0.29 (2 at 7.16 Å).", "All of one atom's couplings add up to: V +1.12 meV.", "Cooled in UppASD, the model ends in another collinear order, 0.58 meV per spin below this order. That gain is 50.8% of the cooled state's energy. In that state the V–V pairs at 7.16 Å that are parallel in this order have a mean cosine of −1.00.", "In a classical Monte Carlo (UppASD) the cooled state orders at 6.3 K, against 8.8 K in mean field. That state isn't the collinear order that was calculated. The Curie–Weiss temperature is +4.3 K for these classical spins.", "The remaining notes are on the crystal's structure and ground state.", "The crystal's relaxation moved far from the starting structure."]}, "run_times": {"this_property": ["r²SCAN+U+rVV10 single point, 10 runs (22 atoms, spin-polarised): from 22 s (30 k-points) to 43 s (36 k-points) on 16 vCPUs (Intel Xeon), summing to 4.9 min.", "UppASD, classical Heisenberg Monte Carlo temperature scan with the model's ground state (1 spin and 3 couplings per cell, supercells of some thousands of spins): 29 s on 16 vCPUs (AMD EPYC).", "Together these used 87 vCPU-minutes."]}}